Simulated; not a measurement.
{"formula": "FeB2O4", "space_group": "P-1", "property": "altermagnetism and spin splitting", "method": {"name": "r²SCAN+U (U = 2.5 eV on Fe)", "program": "dft", "known_error": "Its classing of a given order agreed with a second analysis for all 137 antiferromagnets in our tests, so it is as sure as the calculated order and structure."}, "notes": ["In the calculated order, spins are opposed in all of the Fe–Fe pairs at 2.84 Å and in none at 2.89 Å. The real crystal's pattern can be another.", "The remaining notes are on the crystal's structure and ground state.", "In our tests on oxides, the gap in r²SCAN with a U missed measured ones by 0.5 eV on average, and was about as often too wide as too narrow.", "r²SCAN+U can choose the wrong magnetic order, or give one to a crystal that really has none.", "With a U, an order of the d orbitals can distort a crystal far more than it really does."], "caution": "The crystal's structure or ground state is in some doubt; see the notes after the results.", "structure": {"cell": {"a": 4.434, "b": 5.5, "c": 5.569, "alpha": 61.46, "beta": 74.77, "gamma": 74.45}, "sites": [["Fe", "2i", 0.245, 0.3428, 0.1626], ["B", "2i", 0.1225, 0.0789, 0.797], ["B", "2i", 0.379, 0.7047, 0.4184], ["O", "2i", 0.0211, 0.7976, 0.9957], ["O", "2i", 0.038, 0.7773, 0.4403], ["O", "2i", 0.4626, 0.0532, 0.728], ["O", "2i", 0.4785, 0.5084, 0.6975]], "relaxed_in": "r²SCAN+U (U = 2.5 eV on Fe)", "starting_structure": "a calculated one from the Materials Project"}, "values": {"is_altermagnet": false, "largest_spin_moment_within_a_sphere_μB": 3.48, "best_other_order_less_best_altermagnet_meV_per_magnetic_atom": -8.3}, "ground_state": {"method": "r²SCAN+U", "program": "dft", "energy_above_hull_meV_per_atom": 17, "magnetic_order": "antiferromagnetic"}, "notes_on_the_results": {"notes": ["It isn't an altermagnet, since a translation takes one spin's atoms to the other's, which makes the two spins' bands the same at every k-point. Of the orders that were searched, the best altermagnet lies 8.3 meV per Fe higher. That compares the best order of each sort on the structure and k-points of the search's rougher runs, and so leaves out what each gains by relaxing.", "The remaining notes are on the crystal's structure and ground state.", "The crystal's relaxation began in space group C2/c with 14 atoms in the primitive cell, and didn't keep that symmetry.", "Against the structure on which the magnetic orders were first compared, the lowest one's relaxation strains the crystal by up to 1.3% and shifts atoms by up to 0.05 Å."]}}